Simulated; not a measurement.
{"formula": "CaAu2Si", "space_group": "Cmcm", "property": "plasma frequency and Fermi velocity", "method": {"name": "r²SCAN", "program": "The DFT code and BoltzTraP2 26.3.1", "known_error": "In our tests on 28 metals, its plasma frequencies missed the measured ones by 13% in the median and were mostly too high, most of all in the magnets Fe and FeSn, at 1.7 and 2.6 times the measured."}, "notes": ["BoltzTraP2 interpolated the bands from 585 irreducible k-points. The sums over the Fermi surface are at 300 K, without spin–orbit coupling. The plasma frequency is Drude's, unscreened. All electrons are taken to have one mean free path λ, which isn't calculated. Correlations that make electrons heavier are left out."], "structure": {"cell": {"a": 4.203, "b": 18.341, "c": 4.327}, "sites": [["Ca", "4c", 0, 0.1052, 0.25], ["Au", "4c", 0, 0.4546, 0.25], ["Au", "4c", 0, 0.7487, 0.25], ["Si", "4c", 0, 0.3246, 0.25]], "relaxed_in": "r²SCAN", "starting_structure": "a calculated one from the Alexandria database"}, "values": {"plasma_frequency_eV": 5.17, "rms_fermi_velocity_1e5_m_per_s": 7.37, "resistivity_times_mean_free_path_1e-16_ohm_m2": 14.1, "lowest_plasma_frequency_eV": 4.88, "highest_plasma_frequency_eV": 5.49, "resistivity_times_mean_free_path_along_best_axis_1e-16_ohm_m2": 13.8, "resistivity_times_mean_free_path_along_worst_axis_1e-16_ohm_m2": 14.7}, "ground_state": {"method": "r²SCAN", "program": "dft", "energy_above_hull_meV_per_atom": 38, "magnetic_order": "none"}, "notes_on_the_results": {"notes": ["The plasma frequency is 5.49 eV along b, 5.12 along c and 4.88 along a, with a root mean square of 5.17. On their own k-mesh, these sums have 0.39 states per eV and atom at the Fermi level.", "The resistivity times λ is 13.8 × 10⁻¹⁶ Ω m² along c, 13.9 along b and 14.7 along a, with a harmonic mean of 14.1."]}, "run_times": {"this_property": ["r²SCAN single point with band energies (8 atoms, 320 k-points, bands at 108 k-points): 20 s on 4 vCPUs (AMD EPYC).", "r²SCAN single point with band energies, 4 runs (8 atoms, 320 k-points): from 9 s (bands at 224 k-points) to 15 s (bands at 585 k-points) on 16 vCPUs (AMD EPYC), summing to 52 s.", "BoltzTraP2, band interpolation and Boltzmann transport, 3 runs (8 atoms, 5 bands): from 8 s (108 irreducible k-points) to 11 s (585 irreducible k-points) on 4 vCPUs (AMD EPYC), summing to 28 s.", "Together these used 17 vCPU-minutes."]}}